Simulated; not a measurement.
{"formula": "Na5Nd4Si4O16F", "space_group": "I-4", "property": "point defect", "of": {"defect": "O on F's site"}, "method": {"name": "HSE06 supercell at one k-point, with the atoms held where r²SCAN left them after a search in PBEsol, and corrected for its size", "program": "VASP 6.6.1, with our DFT code for the band gap and the permittivities, and pydefect 0.10.1 for the correction"}, "notes": ["Only the nearest neighbours are listed, so longer bonds may be left out.", "The remaining notes are on the crystal's structure and ground state.", "Nd is calculated as trivalent, with its 4f electrons held in the core, so their moment and levels are left out. Its PAW file is pslibrary's, regenerated with an added f projector that was set by agreement with VASP.", "The gap in r²SCAN is usually too narrow, but the 4f levels that are left out, above all Pr's and Tb's, can really lie inside a wide gap, and make the real one narrower still."], "caution": "Some of these results are doubtful; see the notes after them.", "structure": {"cell": {"a": 11.922, "c": 5.483}, "sites": [["Na", "2a", 0, 0, 0], ["Na", "8g", 0.0887, 0.3944, 0.4849], ["Nd", "8g", 0.1171, 0.8159, 0.4788], ["Si", "8g", 0.1016, 0.2476, 0.9905], ["O", "8g", 0.0362, 0.2155, 0.7396], ["O", "8g", 0.0464, 0.184, 0.2231], ["O", "8g", 0.106, 0.3835, 0.0293], ["O", "8g", 0.2021, 0.7697, 0.0532], ["F", "2b", 0, 0, 0.5]], "relaxed_in": "r²SCAN", "starting_structure": "a calculated one from the Materials Project"}, "values": {"host_band_gap_eV": 6.32, "stable_charges": [1, 0, -1], "transition_levels": [{"charges": "+1/0", "above_valence_band_eV": 1.41, "below_conduction_band_eV": 4.91}, {"charges": "0/-1", "above_valence_band_eV": 1.98, "below_conduction_band_eV": 4.34}]}, "ground_state": {"method": "r²SCAN", "program": "our DFT code", "energy_above_hull_meV_per_atom": 0, "magnetic_order_without_4f_moments": "none"}, "notes_on_the_results": {"notes": ["Charges from +3 to −1 were calculated, in a supercell of 90 atoms whose images lie 11.8 Å apart. There, at one mean-value k-point, away from Γ, VASP relaxed about 22 defect structures with PBEsol, and then, with r²SCAN, the best at each charge that the defect held. A relaxation stops, often at its first step in the second functional, once it is predicted to gain under 4 meV more in the first or 8 meV in the second, and that gain is counted. One that runs out of steps may have up to 50 meV left. The size correction (after Kumagai and Oba) uses a static permittivity of 10.3 to 16.3 by axis.", "VASP then ran HSE06 on four of the defect's structures and on the perfect cell, with the atoms held. Those are the states that were stable in r²SCAN or might become so, and the hybrid hasn't tested any other charge. The valence-band top is the perfect cell's highest level, moved by r²SCAN's step from its k-point to the true top, and the gap of 6.3 eV is HSE06's by our DFT code. The 4f electrons of Nd are held in the core, so any band edge, level or trapping that they would bring is left out.", "As the Fermi level rises through the gap, the defect's charge goes from +1 to 0, then −1. (+1/0) lies 1.41 eV above the valence-band top and 4.91 eV below the conduction-band bottom. (0/−1) lies 1.98 eV above the valence-band top and 4.34 eV below the conduction-band bottom.", "At a charge of −1, it has 4 Nd at 2.51 Å, 2 Na at 2.54 Å and 8 O at 2.79 to 3.00 Å, where F had 4 Nd at 2.60 Å, 8 O at 2.72 to 2.92 Å and 2 Na at 2.74 Å. At a charge of 0, with one unpaired electron and 85% of the atoms' spin on one O, it has 4 Nd at 2.59 Å, 8 O at 2.71 to 2.94 Å and 2 Na at 2.87 Å, where F had 4 Nd at 2.60 Å, 8 O at 2.72 to 2.92 Å and 2 Na at 2.74 Å. At a charge of +1, it has 4 O at 1.50 to 3.03 Å, 1 Na at 2.25 Å and 2 Nd at 2.45 Å, where F had 4 Nd at 2.60 Å, 8 O at 2.72 to 2.92 Å and 2 Na at 2.74 Å (of which 1 Na is now 4.31 Å away, 2 Nd are now 3.72 to 3.85 Å away and 4 O are now 3.27 to 4.42 Å away), and lies 1.7 Å off the site.", "At a charge of +2, HSE06 leaves a force of 1.2 eV/Å, net of any in the perfect cell, on an atom of a localised state that misses being stable by 0.07 eV, so that state might gain up to some tenths of an eV by relaxing.", "HSE06 often makes so wide a gap too narrow, by a few tenths of an eV or, in the widest, by over 2 eV, so levels may lie further from one edge or both than is given, and one just inside the true gap may be missed.", "At positive charges the search also started with this O bonded to a neighbouring atom. Where that left a charge with several likely forms, r²SCAN relaxed each, and chose among them. A lower form that none of the starts leads to isn't ruled out."], "on_the_method": {"known_error": "This sort of defect wasn't checked systematically, but donors' levels deeper than 0.1 eV were 0.3 eV from measured ones on average, and anion vacancies' 0.5 eV."}}, "run_times": {"this_property": ["Our DFT code, r²SCAN single point (30 atoms, 24 k-points): 17 s on 4 vCPUs (AMD EPYC).", "Our DFT code, HSE06 single point with band energies (30 atoms, 24 k-points, bands at 1 k-point): 2.0 min on 16 vCPUs (AMD EPYC).", "Our DFT code, r²SCAN single point with band energies (30 atoms, 81 k-points, bands at 4 k-points): 13 s on 16 vCPUs (AMD EPYC).", "Our DFT code, r²SCAN DFPT Γ-point phonons, permittivity and Born charges with their ground state (30 atoms, 24 k-points): 16 min on 16 vCPUs (AMD EPYC).", "pydefect, finite-size charge corrections, 26 runs: 2 to 4 s each on 4 vCPUs (AMD EPYC), summing to 75 s.", "Its runs, timed or not, include those on the perfect crystal, and the semilocal search for the defect's structures."]}}